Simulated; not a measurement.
{"formula": "Cs2CdSnBr6", "space_group": "Fm-3m", "property": "refractive index and optical absorption", "method": {"name": "r²SCAN+rVV10 by independent particles, moved to HSE06's gap, without excitons, local fields, phonons or spin–orbit coupling", "program": "dft", "known_error": "In our tests on 54 crystals with direct gaps over 1.2 eV, it missed the refractive index measured below the gap by 3% on average, while Abbe numbers were about a quarter too high, and absorption near the edge was often only half the measured."}, "notes": ["The onsets share the error of HSE06's gap. In our tests on 31 oxides and halides of Zn, Cd, Ga, In, Ge, Sn or Sb, HSE06's gap was nearly always narrower than the measured one, by 0.55 eV on average.", "Coordinates of k are in the reciprocal axes of the conventional cell.", "The remaining notes are on the crystal's structure and ground state.", "The gap of a halide in r²SCAN+rVV10 is typically 25 to 35% too narrow, by our tests."], "caution": "Some of these results are doubtful; see the notes after them.", "values": {"refractive_index_at_long_wavelengths": 2.09, "electronic_permittivity": 4.36, "refractive_index_at_589_nm": 2.31, "abbe_number": null, "onset_of_direct_absorption_at_1_per_μm_eV": 2.71, "onset_above_band_gap_eV": 0.88, "onset_of_direct_absorption_at_10_per_μm_eV": 2.71, "direct_absorption_at_589_nm_per_μm": 0, "efficiency_of_an_ideal_solar_cell_0.5_μm_thick_by_direct_absorption_percent": 5.4}, "structure": {"cell": {"a": 11.272}, "sites": [["Cs", "8c", 0.25, 0.25, 0.25], ["Cd", "4a", 0, 0, 0], ["Sn", "4b", 0.5, 0.5, 0.5], ["Br", "24e", 0.2437, 0, 0]], "relaxed_in": "r²SCAN+rVV10", "starting_structure": "a calculated one from the Open Quantum Materials Database"}, "ground_state": {"method": "r²SCAN+rVV10", "program": "dft", "energy_above_hull_meV_per_atom": 11, "magnetic_order": "none"}, "notes_on_the_results": {"notes": ["Every transition is moved up by 0.44 eV, which makes the least direct gap 2.71 eV, as in HSE06. The band gap in HSE06 is 1.83 eV, and without phonons nothing is absorbed between the two.", "The transition across r²SCAN+rVV10's least direct gap, at a point near k = (0.57, 0.51, 0.42), is allowed: its Kane energy 2|p|²/m is 3.24 eV, as a mean over polarisations.", "Up to 10 eV, the mean ε₂, smoothed by 0.1 eV, has peaks of 5.3 at 2.9 eV, 4.4 at 4.4 eV, 4.5 at 8.3 eV and 3.8 at 9.1 eV.", "The index rises by 0.3934 from 656 to 486 nm, for an Abbe number of 3.3, which doesn't count, since the crystal absorbs at or near those wavelengths.", "Sunlight (AM1.5G) offers 19.0 mA/cm² above the band gap of 1.83 eV, of which a film 500 nm thick on a mirror, with no reflection at its front, absorbs 3.9 by direct transitions. With only the radiative loss of a perfect absorber with that gap, a film's efficiency would be 5.4%. With so indirect a gap a real film also absorbs with a phonon's help, as silicon does, and could be far more efficient."]}, "run_times": {"this_property": ["HSE06 single point with band energies (10 atoms, 4×4×4 k-mesh, bands at 1 k-point): 33 s on 16 vCPUs (Intel Xeon).", "r²SCAN+rVV10 single point with independent-particle optics (10 atoms, 4×4×4 k-mesh, 108 bands, k·p interpolation between the k-points): 62 s on 4 vCPUs (Intel Xeon).", "r²SCAN+rVV10 single point with independent-particle optics (10 atoms, 4×4×4 k-mesh, 1 k-point for the optics, 21 empty bands): 26 s on 4 vCPUs (Intel Xeon).", "Together these used 15 vCPU-minutes."]}}